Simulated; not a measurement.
{"title": "Diffusion of Al through TaC, by Ta vacancies", "series": ["Al in conducting carbides, on a metal's site", "Guests in TaC, on the Ta site"], "method": "Plane-wave PAW DFT in our DFT code, in a neutral periodic cell of the ideal crystal, of fixed size, at 0 K, with no zero-point energy or spin–orbit coupling. The learned potentials PET-MAD-S 1.6 and PET-OMat-S 1.0 proposed starting structures, and give none of the values. r²SCAN relaxed them with quicker settings: a 2×2×2 k-mesh, a smearing of 0.2 eV, coarser grids, larger cores for a host's late metals, and plane waves that fade out around 390 eV. r²SCAN's energies are single points at those structures, on a 5×5×5 mesh (interpolated from a coarser one) with that cutoff at 390 eV and a search for lower electronic and magnetic states, and are extrapolated from a smearing of 0.1 eV to none. PBEsol, RPBE and optB86b-vdW gave single points on the coarse mesh, with spin only where r²SCAN has moments and with those structures stretched to each one's own lattice, and take r²SCAN's correction for the mesh. HSE06 did likewise at r²SCAN's lattice, for r²SCAN's lowest form and highest saddle alone, though a hybrid on so coarse a mesh is unreliable in a conductor. Tantalum has 13 valence electrons.", "search": "As the barrier was high, each potential led a search of its own. In the one that is kept, the potential found 20 forms and tried 162 paths between them. Over both, r²SCAN made 41 relaxations, screened the saddles that could matter by single points, and made 19 climbing-image elastic bands, from bent starts. No saddle's vibrations were calculated. The search allows one vacancy, within 5.7 Å of the guest, and at most one host atom on a wrong site, so it leaves out clusters of vacancies. This is diffusion through the perfect lattice, while in a real film grain boundaries are often much faster.", "definitions": "The migration barrier is the highest saddle of the lowest path found on which the guest can travel without end, over the defect's lowest form. The pair has to travel as a whole, so the vacancy must also get round the guest, or leave it and come back. A binding energy is positive where the two attract. The activation energies are the highest saddle over the lone guest on its site, with and without the cost of making the vacancy, and hold at low temperature while few guests are paired. But where a vacancy costs less than the binding energy, most guests on these sites are paired in equilibrium, so the one with equilibrium vacancies counts from the pair, and equals the migration barrier. Clusters aren't allowed for. A guest that prefers another sort of site has to pay that difference too. A removed host atom goes to a reservoir at either of two limits. Each is where the host meets that pure element (body-centred cubic Ta; diamond) or, if that comes first, where the other element's vacancies cost nothing. Each method has its own limits, which are named as in r²SCAN. These are outer bounds, which ignore antisites, the host's other compounds and any that the guest would form. A relaxation volume is by how much the defect would swell a free crystal, and directions are on the conventional cell's three axes.", "known_errors": "Against measurements, the main method's activation energies with equilibrium vacancies, taken at a pure element's chemical potential or midway between the two and not at these records' narrower limits, were 51% off on average (2.25 eV, and at worst 101% too high, for Mo in MoSi₂) for 10 cases in TiC, ZrC, NbC, NiAl, MoSi₂, TiSi₂, CoSi₂ and TiN, and 9 were too high. That misses our mark for the values. The other functionals erred alike. The cell's size and the search's limits explain a part. The rest, which wasn't tested, is probably that real samples are off stoichiometry, and diffuse by clusters of defects or along boundaries. So diffusion in a real film may be many decades faster. The barrier wasn't checked apart from the other terms. In tests, a final mesh 1.6 times as dense moved 9 barriers by 0.01 eV on average (0.4% of their size, and 0.03 eV at most), and 21 vacancies' formation energies by 0.03 eV on average (1.4% of their size, and 0.13 eV at most). Cells of twice the size moved 14 barriers by 0.09 eV on average (3.0% of their size, and 0.39 eV at most), and 12 vacancies' formation energies by 0.07 eV on average (2.3% of their size, and 0.29 eV at most). VASP in our DFT code's place moved 7 barriers by 0.01 eV on average (0.3% of their size, and 0.02 eV at most), and 4 vacancies' formation energies by 0.01 eV on average (0.3% of their size, and 0.02 eV at most). The search can miss a lower path or form. Of 53 routes that a test searched again, twice as hard and with other potentials, 4 ended with a saddle or a resting form over 0.1 eV lower, and 2 with one that much higher, by up to 23% of the barrier. Binding energies are less sure in proportion. The denser mesh moved 7 of them by 0.03 eV on average (9% of their size, and 0.06 eV at most), and the larger cells moved 10 by 0.04 eV (10%, and 0.14 eV at most).", "host": {"name": "TaC", "structure": "rock salt", "space_group": "Fm-3m (225)", "r²SCAN lattice constants, Å": [4.462, 4.462, 4.462], "r²SCAN bulk modulus, GPa": 336, "supercell": "128 sites, at least 12.62 Å from their images", "formation energy, eV per atom": {"r²SCAN": -0.74, "PBEsol": -0.68, "RPBE": -0.65, "optB86b-vdW": -0.7}, "r²SCAN mean Bader charges, e": {"Ta": 2.01, "C": -2.01}, "r²SCAN chemical potentials, in eV from the pure elements'": {"Ta-rich (where C vacancies cost nothing)": {"Ta": -0.85, "C": -0.63}, "C-rich": {"Ta": -1.48, "C": 0.0}}}, "values": {"migration barrier, eV": {"r²SCAN": 5.0, "PBEsol": 5.25, "RPBE": 4.82, "optB86b-vdW": 5.07, "HSE06": 5.17}, "vacancy's formation energy, eV": {"against pure Ta": {"r²SCAN": 3.47, "PBEsol": 4.17, "RPBE": 3.37, "optB86b-vdW": 3.87}, "Ta-rich (where C vacancies cost nothing)": {"r²SCAN": 2.62, "PBEsol": 3.23, "RPBE": 2.48, "optB86b-vdW": 3.07}, "C-rich": {"r²SCAN": 1.99, "PBEsol": 2.81, "RPBE": 2.07, "optB86b-vdW": 2.47}}, "activation energy with equilibrium vacancies, eV": {"Ta-rich (where C vacancies cost nothing)": {"r²SCAN": 7.68, "PBEsol": 8.56, "RPBE": 7.37, "optB86b-vdW": 8.21}, "C-rich": {"r²SCAN": 7.05, "PBEsol": 8.13, "RPBE": 6.96, "optB86b-vdW": 7.61}}, "binding energy of the lowest pair, eV": {"r²SCAN": -0.06, "PBEsol": -0.08, "RPBE": -0.07, "optB86b-vdW": -0.07}, "activation energy at a fixed concentration of vacancies, eV": {"r²SCAN": 5.06, "PBEsol": 5.33, "RPBE": 4.89, "optB86b-vdW": 5.14}, "r²SCAN binding energy of a pair 5.46 Å apart, eV": -0.11, "the path's highest hop that moves the guest": {"in which": "the guest moves 2.85 Å", "its top over the lowest pair, eV": {"r²SCAN": 2.15, "PBEsol": 2.31, "RPBE": 2.08, "optB86b-vdW": 2.19}}, "directions": "That barrier is for travel in all three dimensions.", "agreement": "r²SCAN, PBEsol, RPBE and optB86b-vdW put the migration barrier from 4.82 to 5.25 eV, a spread of 9% of r²SCAN's value."}, "rates": {"about": "Each is log₁₀ of a rate in s⁻¹, as ν exp(−E/kT) with that functional's energy. ν is 3.6 THz, the frequency in a sine-shaped well of the limiting hop's r²SCAN height, length and mass. That leaves out the entropy and the number of equivalent hops, which can add two or more decades, and an error of 0.1 eV is 0.75 decades at 400 °C.", "one pair's passages over the highest saddle": {"100 °C": {"r²SCAN": -54.9, "PBEsol": -58.4, "RPBE": -52.5, "optB86b-vdW": -55.9}, "400 °C": {"r²SCAN": -24.8, "PBEsol": -26.8, "RPBE": -23.5, "optB86b-vdW": -25.4}, "800 °C": {"r²SCAN": -10.9, "PBEsol": -12.1, "RPBE": -10.1, "optB86b-vdW": -11.2}}}, "the lowest form, in r²SCAN": {"form": "The guest is on a site of Ta, 0.0 Å from its centre. Empty site: Ta (4.5 Å from the guest).", "guest's nearest atoms' distances, Å": {"C": [2.11, 2.18, 2.2, 2.2, 2.2, 2.21]}, "guest's Bader charge, e": 2.48, "guest's Bader volume, Å³": 3.7, "guest's moment, μB": 0.0, "relaxation volume, Å³": -4.7, "atoms around the guest (x y z from it, Å)": "C 2.11 0.00 0.00; C -2.18 0.00 0.00; C 0.00 -2.20 0.00; C 0.00 0.00 2.20; C 0.00 0.00 -2.20; C 0.00 2.21 0.00; Ta 0.00 -2.22 -2.22; Ta -0.01 2.22 2.22; Ta -2.23 0.01 2.21; Ta 0.00 -2.22 2.22; Ta -2.23 -2.21 -0.01; Ta -2.23 2.21 0.01; Ta -2.23 0.00 -2.21; Ta 0.00 2.22 -2.22; Ta 2.28 0.00 2.16; Ta 2.28 -2.17 0.00; Ta 2.28 2.17 -0.01; Ta 2.28 0.00 -2.17"}, "the highest saddle, in r²SCAN": {"on a hop in which": "an atom of Ta moves 2.99 Å", "that atom's nearest atoms' distances, Å": {"C": [1.96, 2.01, 2.15, 2.15]}, "guest's nearest atoms' distances, Å": {"C": [2.0, 2.09, 2.09, 2.27, 2.27, 2.57], "Ta": [2.57]}, "guest's Bader charge, e": 2.43, "guest's Bader volume, Å³": 3.7, "guest's moment, μB": 0.0, "relaxation volume, Å³": 3.5, "atoms around the guest (x y z from it, Å)": "C 0.14 0.14 -1.99; C 0.14 -2.08 0.23; C -2.08 0.14 0.23; C 2.23 0.23 0.30; C 0.23 2.23 0.30; Ta 1.21 1.20 1.92; C -0.10 -0.10 2.57; Ta 0.15 -2.13 -2.02; Ta -2.13 0.15 -2.02; Ta -2.08 -2.08 0.24; Ta 2.40 0.15 -1.97; Ta 0.15 2.40 -1.97; Ta -2.09 2.36 0.32; Ta 2.36 -2.09 0.32; Ta 0.19 -2.15 2.49; Ta -2.15 0.19 2.49"}, "path": {"about": "Energies here are r²SCAN's with the quicker settings, over form A, which is the lowest with the final ones. These hops can be repeated without end, and each round advances the guest by 1.58 Å along [1 0 1] on average.", "forms": {"A": {"energy, eV": 0.0, "form": "The guest is on a site of Ta, 0.0 Å from its centre. Empty site: Ta (4.5 Å from the guest)."}, "B": {"energy, eV": 0.33, "form": "The guest is on a site of Ta, 0.15 Å from its centre. Empty site: Ta (3.0 Å from the guest)."}}, "hops": [{"from": "B", "to": "B", "in which": "an atom of Ta moves 2.99 Å", "top, eV": 4.78}, {"from": "B", "to": "B", "in which": "the guest moves 2.85 Å", "top, eV": 2.1}]}, "run_times": ["r²SCAN relaxation of the perfect supercell, in our DFT code (128 atoms): 65 s on 16 vCPUs (AMD EPYC).", "r²SCAN single points at the full cutoff, on the fine mesh with a search for lower electronic states, and on the coarse mesh, in our DFT code, 3 runs (127 to 128 atoms): 522 to 924 s each on 16 vCPUs (AMD EPYC).", "single points in PBEsol, RPBE, optB86b-vdW, in our DFT code, 3 runs (127 to 128 atoms): 100 to 162 s each on 8 vCPUs (AMD EPYC).", "relaxations of a reference crystal or molecule in each functional, in our DFT code, 8 runs (1 to 8 atoms): 4 to 22 s each on 8 vCPUs (AMD EPYC, Intel Xeon).", "a search for forms and paths with the learned potential PET-OMat-S 1.0, which only proposes structures (127 atoms): 1,161 s on 8 vCPUs (AMD EPYC).", "a stretch of the search for the lowest path, which is many r²SCAN relaxations and elastic bands, in our DFT code, 4 runs (127 atoms): 658 to 2,911 s each on 16 vCPUs (AMD EPYC).", "a search for forms and paths with the learned potential PET-MAD-S 1.6, which only proposes structures (127 atoms): 3,711 s on 8 vCPUs (AMD EPYC).", "a stretch of the search for the lowest path, which is many r²SCAN relaxations and elastic bands, in our DFT code (127 atoms): 128 s on one H100.", "r²SCAN single points at the full cutoff, on the fine mesh with a search for lower electronic states, and on the coarse mesh, in our DFT code, 4 runs (127 atoms): 27 to 31 s each on one H100.", "single points in PBEsol, RPBE, optB86b-vdW, in our DFT code (127 atoms): 25 s on one H100.", "single points in HSE06, in our DFT code (127 atoms): 42 s on one H100.", "a search for single sites' forms with the learned potential PET-OMat-S 1.0, which only proposes structures, 2 runs (127 to 128 atoms): 49 to 352 s each on 4 vCPUs (Intel Xeon).", "r²SCAN relaxations of one site, in our DFT code, 2 runs (127 to 128 atoms): 79 to 320 s each on 8 vCPUs (AMD EPYC)."]}